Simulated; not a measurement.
{"formula": "LiCa7Ge3H3", "space_group": "Pnma", "property": "point defect", "of": {"defect": "Ca on Li's site"}, "method": {"name": "DD-RSH-CAM supercell at one k-point, with the atoms held where r²SCAN left them after a search in PBEsol, and corrected for its size", "program": "VASP 6.6.1, with our DFT code for the band gap and the permittivities, and pydefect 0.10.1 for the correction"}, "notes": ["Charges from +1 to −1 were calculated, in a supercell of 112 atoms whose images lie 13.1 Å apart. There, at one mean-value k-point, away from Γ, VASP relaxed ten defect structures with PBEsol, and then, with r²SCAN, the best at each charge that the defect held. A relaxation stops, often at its first step in the second functional, once it is predicted to gain under 4 meV more in the first or 8 meV in the second, and that gain is counted. One that runs out of steps may have up to 50 meV left. The size correction (after Kumagai and Oba) uses a static permittivity of 21 to 31 by axis.", "Only the nearest neighbours are listed, so longer bonds may be left out.", "A shallow level's depth isn't the hybrid's own, since the model takes its mass and permittivity from the study in r²SCAN."], "caution": "Some of these results are doubtful; see the notes after them.", "structure": {"cell": {"a": 9.822, "b": 13.714, "c": 8.727}, "sites": [["Li", "4c", 0.135, 0.25, 0.2443], ["Ca", "4c", 0.3838, 0.25, 0.8047], ["Ca", "8d", 0.0892, 0.1101, 0.945], ["Ca", "8d", 0.1135, 0.6105, 0.6698], ["Ca", "8d", 0.1847, 0.119, 0.5457], ["Ge", "4c", 0.3929, 0.25, 0.4235], ["Ge", "8d", 0.1317, 0.5251, 0.2875], ["H", "4c", 0.0234, 0.25, 0.4597], ["H", "4c", 0.1334, 0.25, 0.748], ["H", "4c", 0.2479, 0.25, 0.0408]], "relaxed_in": "r²SCAN", "starting_structure": "a calculated one from the Materials Project"}, "values": {"host_band_gap_eV": 1.24, "stable_charges": [1, 0], "transition_levels": [{"charges": "+1/0", "above_valence_band_eV": 1.23, "below_conduction_band_eV": 0.01, "kind": "shallow donor"}]}, "ground_state": {"method": "r²SCAN", "program": "our DFT code", "energy_above_hull_meV_per_atom": 0, "magnetic_order": "none"}, "notes_on_the_results": {"notes": ["VASP then ran DD-RSH-CAM on two of the defect's structures and on the perfect cell, with the atoms held. Those are the states that were stable in r²SCAN or might become so, and the hybrid hasn't tested any other charge. The valence-band top is the perfect cell's highest level, moved by r²SCAN's step from its k-point to the true top, and the gap of 1.2 eV is DD-RSH-CAM's by our DFT code. DD-RSH-CAM's share of exact exchange falls from 100% at short range to 9% at long range, which is the inverse of the crystal's electronic permittivity, and is half way between at 0.4 Å.", "As the Fermi level rises through the gap, the defect's charge goes from +1 to 0. (+1/0) is shallow: no deeper state of its electron was found, and a hydrogen-like model with a calculated band mass of 0.55 free-electron masses binds it by roughly 0.012 eV. No negative state was found to be stable in the gap.", "Counting from the valence-band top, the study from r²SCAN's energies, in HSE06's gap of 1.2 eV, has (+1/0) shallow, about 0.012 eV from the conduction-band bottom by a hydrogen-like model.", "At a charge of +1, it has 2 H at 2.23 to 2.26 Å and 2 Ge at 2.87 to 2.95 Å, where Li had 2 H at 2.09 to 2.18 Å and 2 Ge at 2.79 to 2.98 Å.", "In DD-RSH-CAM some of the charge is in a band at a charge of 0, so that state is left out.", "At a charge of −1 the extra electrons spread widely from each of the search's usual starting structures that settled in PBEsol, whose conduction band lies too low. So four distorted starting structures were relaxed again at a k-point where that band lies 0.13 eV higher. None gave a settled structure with those electrons localised in the gap. A DX centre isn't ruled out.", "These further numbers aren't settled. A state at a charge of 0 isn't counted, since some of the charge is in a band. If it is counted, then by DD-RSH-CAM's own states, at +1 and 0, (+1/0) lies 0.07 eV below the conduction-band bottom. The energy of so spread an electron depends on the cell. At its one k-point, the perfect crystal's lowest empty level lies 0.15 eV above the conduction-band bottom, and the electron gains up to 0.13 eV by exchange with itself.", "The remaining notes are on the crystal's structure and ground state.", "At its size, the gap in r²SCAN is typically 20 to 40% too narrow, by our tests, and can be under half the real one."], "on_the_method": {"known_error": "This sort of defect wasn't checked systematically, but donors' levels deeper than 0.1 eV were 0.4 eV from measured ones on average, and anion vacancies' 0.2 eV."}}, "run_times": {"this_property": ["Our DFT code, r²SCAN DFPT permittivity and Born charges with their ground state (56 atoms, 24 k-points, further k-points of its own for the field's response): 12 min on 16 vCPUs (Intel Xeon).", "Our DFT code, RPA@r²SCAN dielectric matrix at one q-point with its ground state (56 atoms, 1 k-point, 4,904 empty bands, 100 eV screening cutoff): 24 min on 16 vCPUs (Intel Xeon).", "Our DFT code, DD-RSH-CAM single point (56 atoms, 4 k-points): 5.9 min on 32 vCPUs (Intel Xeon).", "Our DFT code, DD-RSH-CAM's screened stand-in single point with band energies (56 atoms, 4 k-points, bands at 1 k-point): 7.2 min on 32 vCPUs (Intel Xeon).", "Our DFT code, r²SCAN single point (56 atoms, 8 k-points): 48 s on 4 vCPUs (Intel Xeon).", "Our DFT code, HSE06 single point with band energies (56 atoms, 4 k-points, bands at 1 k-point): 3.8 min on 32 vCPUs (Intel Xeon).", "Our DFT code, r²SCAN single point with band energies (56 atoms, 24 k-points, bands at 4 k-points): 18 s on 16 vCPUs (AMD EPYC).", "Our DFT code, r²SCAN DFPT Γ-point phonons, permittivity and Born charges with their ground state (56 atoms, 24 k-points, further k-points of its own for the field's response): 9.5 min on 16 vCPUs (AMD EPYC).", "pydefect, finite-size charge corrections, 10 runs: 2 to 3 s each on 4 vCPUs (AMD EPYC), summing to 25 s.", "Its runs, timed or not, include those on the perfect crystal, and the semilocal search for the defect's structures."]}}